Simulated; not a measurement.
{"formula": "SrCa4Se5", "space_group": "C2/m", "property": "Seebeck coefficient against doping and temperature", "of": {"carriers": "holes"}, "method": {"name": "Boltzmann equation at a constant relaxation time, on r²SCAN's bands with spin–orbit coupling and without rVV10", "program": "The DFT code and BoltzTraP2 26.3.1", "known_error": "In our only tests with gaps over 1 eV in r²SCAN, on three oxides and TiCoSb, whose gaps reach 2.2 eV, it fell short of all 14 measured coefficients, typically by a third. Our checks add no k-points between the lines that a note describes, so a value can occasionally be off by several times what they show, above all where many bands cross near an edge, as in a supercell."}, "notes": ["Each mass is that of one parabolic band with as many holes and the same conductivity or Seebeck coefficient.", "The values without an axis are for grains of all orientations side by side. In so low a symmetry the axes are the conductivity's principal ones, which are found anew at each doping and temperature.", "While one sign of carrier conducts, the coefficient depends on how the relaxation time changes with energy, and not on its length. The second set of values has scattering in proportion to the density of states, which in doped crystals missed measurements by more, nearly always falling short, and sometimes had the wrong sign.", "The highest power factor is sought among the dopings of 10¹⁷ to 10²¹ per cm³ that give the coefficient the carriers' own sign, and leave the Fermi level within 0.5 eV of the gap.", "Doping only moves the Fermi level in the static crystal's bands, which is crude at 10²¹ per cm³. Phonon drag and polarons are left out, and whether the crystal can be so doped or so heated isn't calculated.", "The remaining notes are on the crystal's structure and ground state.", "The gap in r²SCAN+rVV10 is typically 20 to 30% too narrow, by our tests."], "values": {"net_doping_per_cm3": [1e+18, 1e+19, 1e+20, 1e+21], "seebeck_coefficient_microvolt_per_K": {"300 K": [490, 294, 121, 34], "600 K": [583, 386, 198, 69], "900 K": [642, 445, 253, 103]}, "seebeck_coefficient_with_scattering_by_density_of_states_microvolt_per_K": {"300 K": [438, 245, 81, 7], "600 K": [526, 329, 144, 19], "900 K": [578, 380, 188, 37]}, "seebeck_coefficient_by_axis_microvolt_per_K": {"best conducting": {"300 K": [null, null, 122, 34], "600 K": [583, 386, 198, 71], "900 K": [643, 445, 254, 108]}, "second": {"300 K": [490, 294, 121, 34], "600 K": [583, 386, 198, 71], "900 K": [644, 446, 255, 105]}, "third": {"300 K": [491, 295, 122, 35], "600 K": [584, 386, 199, 65], "900 K": [640, 442, 250, 96]}}, "conductivity_over_relaxation_time_1e18_per_ohm_m_s": {"300 K": [0.041, 0.41, 3.9, 28], "600 K": [0.038, 0.37, 3.6, 27], "900 K": [0.034, 0.34, 3.3, 26]}, "conductivity_over_relaxation_time_by_axis_1e18_per_ohm_m_s": {"best conducting": {"300 K": [null, null, 3.9, 28], "600 K": [0.038, 0.38, 3.6, 28], "900 K": [0.034, 0.34, 3.3, 26]}, "second": {"300 K": [0.041, 0.41, 3.9, 28], "600 K": [0.038, 0.37, 3.6, 28], "900 K": [0.034, 0.34, 3.3, 26]}, "third": {"300 K": [0.041, 0.41, 3.9, 28], "600 K": [0.037, 0.37, 3.6, 27], "900 K": [0.034, 0.34, 3.3, 25]}}, "fermi_level_below_the_valence_band_top_eV": {"300 K": [-0.08, -0.02, 0.07, 0.31], "600 K": [-0.22, -0.1, 0.04, 0.29], "900 K": [-0.39, -0.21, -0.01, 0.27]}, "conductivity_mass_in_electron_masses": {"300 K": [0.68, 0.69, 0.72, 0.99], "600 K": [0.75, 0.75, 0.78, 1.0], "900 K": [0.83, 0.84, 0.86, 1.1]}, "seebeck_mass_in_electron_masses": {"300 K": [0.97, 0.97, 0.99, 1.1], "600 K": [1.0, 1.0, 1.0, 1.2], "900 K": [1.1, 1.1, 1.1, 1.2]}, "highest_power_factor_over_relaxation_time_1e10_W_per_m_K2_s": {"300 K": 5.8, "600 K": 15, "900 K": 28}, "doping_at_that_power_factor_per_cm3": {"300 K": 8e+19, "600 K": 2e+20, "900 K": 6e+20}, "seebeck_coefficient_at_that_power_factor_microvolt_per_K": {"300 K": 139, "600 K": 137, "900 K": 130}, "gap_of_these_bands_eV": 2.38}, "structure": {"cell": {"a": 14.016, "b": 4.225, "c": 10.356, "beta": 119.49}, "sites": [["Sr", "2a", 0, 0, 0], ["Ca", "4i", 0.2005, 0, 0.7968], ["Ca", "4i", 0.4012, 0, 0.5994], ["Se", "2c", 0, 0, 0.5], ["Se", "4i", 0.203, 0, 0.3069], ["Se", "4i", 0.3953, 0, 0.1047]], "relaxed_in": "r²SCAN+rVV10", "starting_structure": "a calculated one from the Alexandria database"}, "ground_state": {"method": "r²SCAN+rVV10", "program": "dft", "energy_above_hull_meV_per_atom": 9, "magnetic_order": "none"}, "notes_on_the_results": {"notes": ["The bands have a gap of 2.38 eV, against a gap of 2.51 eV without spin–orbit coupling.", "Within 0.3 eV of their top, the valence bands have maxima at Γ (one valley, shared by 2 bands).", "The sums count the calculated bands' states within 1.2 eV of the band edges, with BoltzTraP2's limit on the Fermi function's argument (fd._FD_XMAX) set to 60. For the second set, our script finds the mean squared velocity at each energy in bins of 0.005 meV, on up to eight randomly shifted k-meshes.", "BoltzTraP2 interpolated the bands from 1,213 k-points that symmetry leaves distinct, and misses further points near the edges by about 1 meV. The crystal's lattice planes lie up to 9.0 Å apart, so each k-point near a band edge was put on a line of 12 across the zone, at right angles to those planes. As a check, the sums were repeated with lines of half as many, and with a Fourier series that is smoother from one line to the next, each time with other random shifts. That changes the given tables of Seebeck coefficients and conductivities by 4% or less, with a coefficient's size taken as at least 86 μV/K and at most 500. Any that it changes by over 5%, or doesn't give, is null, as is an axis's coefficient wherever its conductivity is. So is any mass or power factor that rests on one, or itself changes by over 10%, or whose best doping isn't settled."]}, "run_times": {"this_property": ["r²SCAN single point, 2 runs (10 atoms): 9 s (36 k-points) and 18 s (144 k-points) on 4 vCPUs (AMD EPYC).", "r²SCAN single point with band energies (10 atoms, 36 k-points, bands at 86 k-points): 12 s on 16 vCPUs (AMD EPYC).", "r²SCAN single point with band energies (10 atoms, 36 k-points, bands at 53 k-points): 17 s on 4 vCPUs (AMD EPYC).", "r²SCAN+SOC single point with band energies, 3 runs (10 atoms, 36 k-points): from 45 s (bands at 43 k-points) to 89 s (bands at 247 k-points) on 16 vCPUs (Intel Xeon), summing to 3.5 min.", "r²SCAN+SOC single point with band energies, 4 runs (10 atoms, 36 k-points): from 57 s (bands at 193 k-points) to 6.1 min (bands at 192 k-points) on 16 vCPUs (Intel Xeon), summing to 10 min.", "BoltzTraP2, band interpolation and Boltzmann transport, 3 runs (10 atoms, 11 bands): from 12 s to 16 s (both of those: 1,213 irreducible k-points) on 4 vCPUs (AMD EPYC), summing to 42 s.", "BoltzTraP2, band interpolation and search for valleys (10 atoms, 11 bands, 449 irreducible k-points): 5 s on 4 vCPUs (AMD EPYC).", "Together these used 3.9 vCPU-hours."]}}